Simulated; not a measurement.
{"formula": "C11H11NO6", "space_group": "P-1", "property": "refractive index and optical absorption", "method": {"name": "r²SCAN+rVV10 by independent particles, moved to HSE06's gap, without excitons, local fields, phonons or spin–orbit coupling", "program": "dft", "known_error": "In our tests on three crystals of molecules or rare-gas atoms the refractive index was 6 to 9% too high, partly because their relaxed cells are denser than the measured ones."}, "notes": ["Local fields, which are strong in a molecule or a molecular ion, would lower the index most along its bonds, and can halve the birefringence, though they hardly changed a carbonate's.", "The onsets rest on HSE06's gap, which is too narrow in such crystals, and leave out excitons, which lower a real edge and so take back much of that error, or reverse it. In our two tests, that gap lay 0.3 and 0.4 eV above the measured edge of absorption.", "Coordinates of k are in the reciprocal axes of the conventional cell.", "The remaining notes are on the crystal's structure and ground state.", "In a crystal of molecules, the gap in r²SCAN+rVV10 was typically 35 to 45% narrower than by G₀W₀ in our tests."], "structure": {"cell": {"a": 6.467, "b": 7.377, "c": 11.648, "alpha": 78.34, "beta": 77.59, "gamma": 76.06}, "sites": [["C", "2i", 0.0043, 0.1297, 0.2605], ["C", "2i", 0.0537, 0.36, 0.7576], ["C", "2i", 0.0516, 0.8827, 0.8463], ["C", "2i", 0.082, 0.7549, 0.5463], ["C", "2i", 0.1503, 0.7778, 0.6526], ["C", "2i", 0.2548, 0.3436, 0.9], ["C", "2i", 0.2608, 0.8032, 0.8671], ["C", "2i", 0.2785, 0.2637, 0.7073], ["C", "2i", 0.362, 0.7055, 0.6747], ["C", "2i", 0.4083, 0.2418, 0.8065], ["C", "2i", 0.4183, 0.7163, 0.7803], ["H", "2i", 0.0686, 0.0463, 0.088], ["H", "2i", 0.0771, 0.5241, 0.0835], ["H", "2i", 0.1658, 0.6452, 0.4053], ["H", "2i", 0.2148, 0.0848, 0.3566], ["H", "2i", 0.2737, 0.1312, 0.6812], ["H", "2i", 0.3369, 0.3536, 0.626], ["H", "2i", 0.4561, 0.743, 0.9796], ["H", "2i", 0.4185, 0.3419, 0.2034], ["H", "2i", 0.46, 0.0945, 0.8457], ["H", "2i", 0.4827, 0.6387, 0.6074], ["H", "2i", 0.4461, 0.6995, 0.2208], ["O", "2i", 0.1045, 0.1827, 0.4741], ["O", "2i", 0.1109, 0.5983, 0.2855], ["O", "2i", 0.2068, 0.0543, 0.278], ["O", "2i", 0.2322, 0.6568, 0.4726], ["O", "2i", 0.2931, 0.3701, 0.9938], ["O", "2i", 0.3071, 0.8131, 0.9728], ["N", "2i", 0.0564, 0.402, 0.8672]], "relaxed_in": "r²SCAN+rVV10", "starting_structure": "a measured one from the Crystallography Open Database"}, "values": {"refractive_index_at_long_wavelengths": 1.74, "electronic_permittivity": 3.02, "refractive_index_at_589_nm": 1.78, "refractive_index_at_589_nm_by_polarisation": {"at 30° from b": 1.49, "at 52° from a": 1.8, "at 30° from c": 2.02}, "birefringence_at_long_wavelengths": 0.466, "birefringence_at_589_nm": 0.528, "abbe_number": 22, "onset_of_direct_absorption_at_1_per_μm_eV": 4.23, "onset_above_band_gap_eV": 0.1, "onset_of_direct_absorption_at_10_per_μm_eV": 4.4, "direct_absorption_at_589_nm_per_μm": 0, "efficiency_of_an_ideal_solar_cell_0.5_μm_thick_by_direct_absorption_percent": 0.0}, "ground_state": {"method": "r²SCAN+rVV10", "program": "dft", "energy_above_hull_meV_per_atom": 160, "magnetic_order": "none"}, "notes_on_the_results": {"notes": ["Every transition is moved up by 0.86 eV, which makes the least direct gap 4.23 eV, as in HSE06. The band gap in HSE06 is 4.13 eV, and without phonons nothing is absorbed between the two.", "The transition across r²SCAN+rVV10's least direct gap, at a point near k = (0, 0.33, 0.25), is weak: its Kane energy 2|p|²/m is 0.19 eV, as a mean over polarisations. The first transition at that point whose mean Kane energy is 1 eV or more lies 0.23 eV higher.", "Some polarisation reaches 1 per μm at 4.23 eV, and at 4.43 eV all of them do, a spread of 0.21 eV. The first polarisation lies at 35° from c and the last nearly perpendicular to the bc plane, 82° apart.", "Up to 11 eV, the mean ε₂, smoothed by 0.1 eV, has 7 peaks, of which the lowest in energy and the most prominent are 2.9 at 4.5 eV, 3.1 at 4.9 eV, 2.3 at 6.0 eV and 3.1 at 6.7 eV.", "The remaining notes are on the crystal's structure and ground state.", "Its volume ends 6% smaller than in the measured structure from which it began. The calculation leaves out thermal and zero-point expansion."]}, "run_times": {"this_property": ["HSE06 single point with band energies (58 atoms, 12 k-points, bands at 7 k-points): 27 s on 16 vCPUs (Intel Xeon).", "r²SCAN+rVV10 single point with independent-particle optics (58 atoms, 32 k-points, 228 bands, k·p interpolation between the k-points): 45 s on 16 vCPUs (Intel Xeon).", "r²SCAN+rVV10 single point with independent-particle optics (58 atoms, 32 k-points, 1 k-point for the optics, 79 empty bands): 47 s on 16 vCPUs (Intel Xeon).", "Together these used 32 vCPU-minutes."]}}